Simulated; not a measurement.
{"formula": "La3YO6", "space_group": "R-3", "property": "barrier to an ion's migration", "of": {"ion": "La", "charge": 3, "mechanism": "vacancy", "path": "the easiest"}, "method": {"name": "HSE06 in a supercell, on paths from nudged elastic bands in the learned potential PET-MAD", "program": "The DFT code, with UPET 0.3.1 and ASE 3.30 for the paths", "known_error": "In our tests on 21 barriers of charged defects in insulators, nearly all of them vacancies, HSE06 missed the measured one by 0.16 eV on average and was too low in 17, where r²SCAN missed by 0.13 eV; none of those had a charge of over 2, for which supercells err more."}, "notes": ["The barrier is the least energy, above the lowest form of one isolated vacancy, at which the hops that were found join into an endless path. The energy to make the vacancy, its binding to other defects, and zero-point motion are left out.", "The supercell has 60 atoms and repeats every 10.1 Å, with the crystal's lattice held. The vacancy is made by removing La³⁺, against a uniform background charge, so no polaron goes with it. A real vacancy may take a lower charge than that. The lattice is r²SCAN's, and HSE06's own could give another barrier. The potential has no notion of charge, so its own energies may be those of another charge.", "The potential's own figures and the size corrections come from structures that the learned potential PET-MAD relaxed and DFT didn't. The potential was trained on r²SCAN, and has no notion of charge.", "Each energy has its own size correction, for the strain between the defect and its periodic copies, which the potential finds in a cell of 180 atoms. By a sum over point charges, the charge's interaction with its copies makes the barrier too high by about 3.2 eV divided by the static permittivity, which wasn't calculated.", "HSE06 samples the supercell's whole zone with one special k-point.", "The limiting hop is that of DFT's path, and needn't be the one that sets the potential's own barrier.", "The search follows a limited number of forms and hops, and can miss a lower path.", "Fixed settings of the search for hops, unless a run says otherwise: BFGS relaxes the defect's forms to 0.015 eV/Å or for 150 steps, whichever comes first. Each hop is first relaxed halfway along, in up to 5 of the roomiest ways past the atoms in between. Only hops that may bear on a barrier, and a few more, get a band, by one of those ways. Another way gets one only if its middle lies below that band's top, so a lower way can be missed. A band starts with 5 to 9 images between its ends, and has springs of 1 eV/Å² and the improved tangent. FIRE moves it to 0.3 eV/Å or for 25 steps, and then, with its top image climbing and looser limits for the others, to 0.04 eV/Å or for 80 steps. A band that passes a resting place is split there. A top image that hasn't settled is then moved on its own, by BFGS. A hop is given up if its ends relax to other places, if over 0.12 eV/Å is left on its top image, or if an atom jumps over 2.2 Å between images. In a larger cell BFGS relaxes each form and saddle to 0.01 eV/Å or for 110 steps, with a saddle kept from moving along its unstable mode, or along its band if none is found. It counts as lost there if its fastest atom's distance to one of its 4 nearest neighbours changes by over 0.3 Å. Any band still running 120 minutes into the search is stopped, and so is any relaxation at 180 minutes.", "Fixed settings of the denser bands in PET-MAD: up to 12 hops that still have no saddle, and may decide the easiest path or the barrier that was asked for, get such bands from two starts, and keep the lower. Those have 7 to 35 images between their ends, whatever number the run has set, and springs of 5 eV/Å². FIRE moves them whole for up to 250 steps, and only then do their top images climb, by BFGS. They are given up 220 minutes into the search, and in this potential the search's other two limits on time are 180 minutes longer than usual.", "Fixed settings of DFT's correction of a hop: it takes up to 10 quasi-Newton steps, which start from the potential's force constants and move no atom over 0.2 Å. They end once the next is predicted to change the energy by under 0.02 eV, or 0.06 after the last that is allowed, and that change is added. A saddle whose first forces reach 0.15 eV/Å (rms) is also tested by a step off it, if any step is left. HSE06 takes its own such steps after the semilocal functional's, from that one's geometry and force constants wherever it has settled the cell.", "The remaining notes are on the crystal's structure and ground state.", "The gap in r²SCAN is typically 20 to 30% too narrow, by our tests."], "caution": "Some of these results are doubtful; see the notes after them.", "structure": {"cell": {"a": 10.145, "c": 11.787}, "sites": [["La", "18f", 0.0384, 0.2661, 0.2089], ["Y", "3a", 0, 0, 0], ["Y", "3b", 0, 0, 0.5], ["O", "18f", 0.0274, 0.1845, 0.8776], ["O", "18f", 0.0303, 0.2121, 0.4056]], "relaxed_in": "r²SCAN", "starting_structure": "a calculated one from the Alexandria database"}, "values": {"barrier_by_its_own_sites_alone_eV": 2.11, "hops_calculated_in_DFT": [{"between": "two La sites", "length_Å": 3.7, "direction": "along ⟨−1 1 2⟩", "saddle_above_the_lowest_form_eV": 2.07}, {"between": "two La sites", "length_Å": 4.38, "direction": "in the ab plane", "saddle_above_the_lowest_form_eV": 2.11}, {"between": "two La sites", "length_Å": 4.25, "saddle_above_the_lowest_form_eV": 2.12}, {"between": "two La sites", "length_Å": 3.74, "saddle_above_the_lowest_form_eV": 2.12}, {"between": "two La sites", "length_Å": 3.78, "saddle_above_the_lowest_form_eV": 2.21}], "neighbours_of_the_moving_ion": {"at_the_limiting_saddle": "4 O at 2.20 to 2.46 Å, 2 more O at 2.93 to 3.10 Å and 2 Y at 3.21 to 3.26 Å", "nearest_other_atom_there": "La at 3.50 Å", "nearest_O_there_had_they_not_moved": "1.97 to 2.67 Å", "nearest_O_when_it_is_on_its_lattice_site": "6 at 2.37 to 2.52 Å"}, "size_correction_in_the_barrier_eV": -0.43, "by_the_learned_potential_alone": {"barrier_by_its_own_sites_alone_eV": 2.0, "energies_along_the_limiting_hop_without_size_correction_eV": [0.01, 0.38, 1.58, 2.32, 2.38, 2.34, 2.41, 2.06, 1.52, 0.44, 0.01], "limiting_hop_bows_by_Å": 0.9}}, "ground_state": {"method": "r²SCAN", "program": "dft", "energy_above_hull_meV_per_atom": 4, "magnetic_order": "none"}, "notes_on_the_results": {"notes": ["Only hops between La's own sites were tried, and the limiting one is 4.38 Å long, while Y has like sites 3.53 Å from them. A path by way of those is probably lower, so this needn't be La's real barrier. In three zinc-blende alloys, an ion's barrier by such long hops was 1.7 to 2.3 times that by short ones, at a composition where it had most of the sites.", "In the potential, and before any correction for the cell's size, the limiting hop has a resting place on the way, 0.07 eV below the saddle.", "For comparison, r²SCAN by the DFT code puts the limiting saddle 2.07 eV above the same form of the vacancy, with the same correction for the cell's size, where HSE06 has 2.11.", "On the vacancy as r²SCAN had relaxed it, HSE06 found forces of 0.06 eV/Å (rms), for which the change from relaxing, under 0.02 eV, was only estimated. On the saddle as r²SCAN had relaxed it, HSE06 found forces of 0.09 eV/Å (rms), and took 1 step, which moved atoms by up to 0.10 Å.", "Of 6 candidate hops, the potential has a finished band for each. With no correction for the cell's size, it has the limiting hop's top at 2.41 eV. The lowest hop that this calculation left to the potential is one of 5.09 Å, with its top at 2.56 eV.", "In the supercell the potential has 1.92 eV for the saddle that limits its own easiest path, and on the same structures, with no atom moved, a second potential, PET-OMat, has 1.87 eV.", "The remaining notes are on the crystal's structure and ground state.", "Learned potentials relaxed some other structures of this formula and put them higher, and DFT didn't calculate them, so one may still be lower."]}, "run_times": {"this_property": ["HSE06 single point, 12 runs: from 13 s (20 atoms, 3×3×3 k-mesh) to 38 s (59 atoms, 1 k-point, charged cell) on 16 vCPUs (AMD EPYC), summing to 6.2 min.", "r²SCAN single point (20 atoms, 3×3×3 k-mesh): 5 s on 4 vCPUs (AMD EPYC 9R05).", "The learned potential PET-MAD, relaxations and nudged elastic bands for a vacancy's hops, then single points of the smaller cell in PET-OMat (59 atoms, at least 6 paths, minima and saddles relaxed again with 179 atoms): 5.8 min on 16 vCPUs (AMD EPYC).", "The learned potential PET-MAD, finite-difference Hessian to precondition DFT's steps, 6 runs (59 atoms): 35 to 70 s each on 4 vCPUs (AMD EPYC), summing to 6.1 min.", "r²SCAN single point, 17 runs (59 atoms, 1 k-point, charged cell): 13 to 21 s each on 4 vCPUs (AMD EPYC), summing to 5.4 min.", "Together these used 4.0 vCPU-hours."]}}